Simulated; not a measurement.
{"formula": "Zr3Fe8Ir", "space_group": "R3m", "property": "Bader charges", "method": {"name": "r²SCAN, with Bader's analysis of the density", "program": "our DFT code", "known_error": "In our tests on over 100 crystals, our DFT code's and VASP's mean charges of an element differed by 0.01 e in the median, and by about 0.3 e at most, in perchlorates, where our DFT code's match a calculation with all the electrons."}, "notes": ["Sites are numbered by element in the order of the structure's list, and are given only where an element's atoms differ by 0.05 e or more.", "A Bader charge is not an oxidation state: in a salt it's usually smaller, and in an alloy it also counts how the atoms share the space.", "Our own script averages the atoms' charges, and gives any maximum of the density on a bond between two like atoms of a non-metal or metalloid to those atoms.", "Electrons between the atoms, as in an electride, count as an atom's unless the density has a maximum there.", "The values leave out spin–orbit coupling.", "The remaining notes are on the crystal's structure and ground state.", "r²SCAN puts the magnetic metals Cr, Fe and Co too low in energy beside many of their compounds, so one that has been made can seem unstable, most of all where that element is among its competing phases.", "The magnetic orders were compared without spin–orbit coupling, which is strong on Ir, and can change which is lowest.", "r²SCAN can give a metal moments that are too large, or that the real one lacks, and can choose the wrong order."], "structure": {"cell": {"a": 4.944, "c": 24.284}, "sites": [["Zr", "3a", 0, 0, 0], ["Zr", "3a", 0, 0, 0.1285], ["Zr", "3a", 0, 0, 0.5102], ["Fe", "3a", 0, 0, 0.3167], ["Fe", "3a", 0, 0, 0.8168], ["Fe", "9b", 0.1669, 0.8331, 0.3994], ["Fe", "9b", 0.1673, 0.8327, 0.901], ["Ir", "3a", 0, 0, 0.6309]], "relaxed_in": "r²SCAN", "starting_structure": "a calculated one from the Alexandria database"}, "values": {"mean_charges_e": {"Zr": 1.45, "Fe": -0.38, "Ir": -1.34}, "charges_of_unlike_sites_e": {"Zr1": 1.57, "Zr2": 1.35, "Zr3": 1.44, "Fe1": -0.09, "Fe2": -0.62, "Fe3": -0.45, "Fe4": -0.32}, "mean_basin_volumes_Å3": {"Zr": 13.7, "Fe": 13.6, "Ir": 21.8}}, "ground_state": {"method": "r²SCAN", "program": "our DFT code", "energy_above_hull_meV_per_atom": 57, "magnetic_order": "ferrimagnetic"}, "run_times": {"this_property": ["Our DFT code, r²SCAN single point with Bader charges (12 atoms, 500 k-points, spin-polarised): 88 s on 16 vCPUs (Intel Xeon)."]}}